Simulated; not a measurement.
{"material": "AlN with Sc on 25% of the cation sites, with the dopants confined to every second basal plane, stress-free", "wanted": "its permittivity, stiffness and piezoelectric constants", "series": ["AlN with 12 Sc on cation sites, in a cell of 48 formula units, stress-free: the dopants' arrangement changes", "AlN with n Sc on cation sites, in a cell of 48 formula units, with the dopants confined to every second basal plane, stress-free: the number n changes", "AlN with 12 X on cation sites, in a cell of 48 formula units, with the dopants confined to every second basal plane, stress-free: the element X changes"], "method": "Plane-wave PAW DFT in our DFT code, at 0 K, in a neutral periodic cell of 48 formula units, Al36Sc12N48, with a smooth cutoff centred at 570 eV (510 in HSE06). Structures were searched with the learned potential PET-MAD, and relaxed on the forces of r²SCAN+rVV10. The cell's a and c are relaxed, and it keeps its hexagonal shape. Values in r²SCAN, PBEsol, LDA and HSE06 are each relaxed again in that functional, on its own lattice. Gaps are between the last filled and the first empty level on four k-points that include Γ, after a search for lower electronic states. Optical permittivities and Born charges are by perturbation theory, on k-points that our DFT code refines. The ions' harmonic response, the stiffness and the Berry phases are by finite differences on the k-point (¼, ¼, ¼), and in HSE06 on those four points.", "definitions": "Permittivities are relative and at fixed strain, stiffnesses are at fixed field, and piezoelectric constants are the proper ones. All are those of one domain, with no part from moving walls, hopping defects or a change of phase. Axis 3 is c, from a cation to the anion that it bonds along c, and the tensors are averaged about it. d33f = e33/C33 and e31f = e31 − e33·C13/C33 are a clamped film's, kt² = e33²/(e33² + ε₀·ε33·C33), and the sound speed is the longitudinal one at open circuit. The effective polar frequency is that at which one vibration with all the Born charges' strength would give the ions' part of the permittivity. The shifts are means along axis 3, for a field or a strain along it, and linearity is tested only there. Coordinations are Hoppe's effective ones.", "known_errors": ["Mean errors of r²SCAN+rVV10 against measurements at room temperature, with marks that were set beforehand: undoped wurtzites' stiffness, 5% on 15 values (mark 10%); undoped wurtzites' piezoelectric constants, 17% on 6 values (mark 20%); undoped wurtzites' static permittivity, 8% on 5 values (mark 15%); AlScN's stiffness, 5% on 14 values (mark 10%) and 8% on 6 changes with doping (mark 50%); AlScN's piezoelectric constants e, 10% on 11 values (mark 20%) and 22% on 2 changes with doping (mark 50%); AlScN's piezoelectric constants d, 13% on 7 values (mark 30%); d33 in wurtzite alloys other than AlScN, 57% on 4 values (mark 30%), which misses; their gain in d33, 37% on 6 changes with doping (mark 50%); AlN alloys' coupling, 36% on 7 values (mark 30%) and 65% on 2 changes with doping (mark 50%), which misses; AlN alloys' sound speed, 6% on 5 values (mark 7%) and 20% on 3 changes with doping (mark 50%); AlN alloys' static permittivity, 19% on 8 values (mark 20%); wurtzites' optical permittivity, 12% on 11 values (mark 10%) and 37% on 5 changes with doping (mark 50%), which misses.", "For AlN and its alloys alone, the sizes were off by these amounts: static permittivity −35 to +15% (9 values); constants e −13 to +24% (14 values); constants d −22 to +28% (9 values); coupling −4 to +94% (7 values); stiffness −16 to +14% (19 values); optical permittivity −6 to −3% (3 values).", "Most alloys' measured values are films' or resonators', and laboratories differ by up to about half, so that error may not all be the method's. Strained films, GaN's piezoelectric constants and hosts other than AlN, GaN and ZnO weren't checked against measurements.", "Against denser k-meshes, in three alloys, the semilocal permittivities, stiffnesses and e33 moved by 0.2% at most, and the shears' e by under 2%.", "In 8 polar cells VASP, along our DFT code's patterns of shifts, differed on average by 12.6% in the ions' part of ε33, 1.2% in e33 and 0.3% in C33.", "In 12 nitride alloys, the standard deviation between two or three quasi-random arrangements was 0 to 8% in e33, 1 to 12% in d33f and 0 to 5% in ε33."], "phases": {"wurtzite": {"static_permittivity_33": {"r²SCAN+rVV10": 10.96, "r²SCAN": 10.99, "PBEsol": 11.81, "LDA": 11.57, "HSE06": 10.86}, "static_permittivity_11": {"r²SCAN+rVV10": 9.17, "r²SCAN": 9.21, "PBEsol": 9.72, "LDA": 9.52, "HSE06": 9.01}, "optical_permittivity_33": {"r²SCAN+rVV10": 4.94, "r²SCAN": 4.92, "PBEsol": 5.4, "LDA": 5.33, "HSE06": 4.74}, "optical_permittivity_11": {"r²SCAN+rVV10": 4.84, "r²SCAN": 4.82, "PBEsol": 5.26, "LDA": 5.2, "HSE06": 4.64}, "e33_C_per_m2": {"r²SCAN+rVV10": 1.87, "r²SCAN": 1.8, "PBEsol": 1.98, "LDA": 2.07, "HSE06": 1.89}, "e31_C_per_m2": {"r²SCAN+rVV10": -0.62, "r²SCAN": -0.6, "PBEsol": -0.65, "LDA": -0.68, "HSE06": -0.62}, "e15_C_per_m2": {"r²SCAN+rVV10": -0.31, "r²SCAN": -0.29, "PBEsol": -0.32, "LDA": -0.33, "HSE06": -0.3}, "d33_pm_per_V": {"r²SCAN+rVV10": 10.9, "r²SCAN": 10.3, "PBEsol": 13.3, "LDA": 13.8, "HSE06": 11.1}, "d31_pm_per_V": {"r²SCAN+rVV10": -4.2, "r²SCAN": -4.0, "PBEsol": -5.2, "LDA": -5.3, "HSE06": -4.3}, "d15_pm_per_V": {"r²SCAN+rVV10": -3.2, "r²SCAN": -3.0, "PBEsol": -3.5, "LDA": -3.6, "HSE06": -3.1}, "d33f_pm_per_V": {"r²SCAN+rVV10": 6.88, "r²SCAN": 6.62, "PBEsol": 8.04, "LDA": 8.17, "HSE06": 7.03}, "e31f_C_per_m2": {"r²SCAN+rVV10": -1.49, "r²SCAN": -1.42, "PBEsol": -1.66, "LDA": -1.77, "HSE06": -1.51}, "thickness_coupling_kt2_percent": {"r²SCAN+rVV10": 11.7, "r²SCAN": 10.9, "PBEsol": 13.2, "LDA": 14.2, "HSE06": 12.1}, "C33_GPa": {"r²SCAN+rVV10": 271, "r²SCAN": 272, "PBEsol": 246, "LDA": 254, "HSE06": 268}, "C11_GPa": {"r²SCAN+rVV10": 332, "r²SCAN": 331, "PBEsol": 312, "LDA": 327, "HSE06": 333}, "C12_GPa": {"r²SCAN+rVV10": 139, "r²SCAN": 136, "PBEsol": 136, "LDA": 145, "HSE06": 139}, "C13_GPa": {"r²SCAN+rVV10": 127, "r²SCAN": 124, "PBEsol": 125, "LDA": 133, "HSE06": 127}, "C44_GPa": {"r²SCAN+rVV10": 96, "r²SCAN": 96, "PBEsol": 90, "LDA": 93, "HSE06": 98}, "sound_speed_along_c_km_per_s": {"r²SCAN+rVV10": 9.57, "r²SCAN": 9.57, "PBEsol": 9.21, "LDA": 9.3, "HSE06": 9.55}, "gap_eV": {"r²SCAN+rVV10": 3.93, "r²SCAN": 3.95, "PBEsol": 3.51, "LDA": 3.48, "HSE06": 4.89}, "lattice_constants_A": {"r²SCAN+rVV10": [3.213, 5.046], "r²SCAN": [3.216, 5.056], "PBEsol": [3.219, 5.038], "LDA": [3.194, 4.993], "HSE06": [3.215, 5.041]}, "what_explains_them_in_r²SCAN+rVV10": {"c_over_a": 1.571, "mean_u": 0.3873, "least_and_most_buckling_of_a_column_A": [0.37, 0.65], "volume_per_cation_site_A3": 22.55, "density_g_per_cm3": 3.349, "by_element": {"Al": {"coordination": 4.0, "bond_A": 1.909, "bader_charge_e": 2.49, "born_charge_11_33_e": [2.6, 2.73], "shift_against_N_pm_per_MV_per_cm": 0.24, "shift_against_N_pm_per_percent_of_strain": 0.99}, "Sc": {"coordination": 3.9, "bond_A": 2.045, "bader_charge_e": 1.87, "born_charge_11_33_e": [3.09, 3.09], "shift_against_N_pm_per_MV_per_cm": 0.34, "shift_against_N_pm_per_percent_of_strain": 1.73}, "N": {"coordination": 3.9, "bond_A": 1.933, "bader_charge_e": -2.34, "born_charge_11_33_e": [-2.72, -2.82]}}, "largest_shear_stress_that_the_held_shape_leaves_GPa": 0.4, "effective_polar_frequency_11_33_per_cm": [624, 549], "ions'_part_of_the_permittivity_33": {"linear": 6.02, "between fields of ±1 MV/cm": 6.01}, "with_the_ions_clamped": {"e33_C_per_m2": -0.52, "C33_GPa": 391}, "ions'_part_of_e33_C_per_m2": {"linear": 2.38, "between strains of ±0.5%": 2.39}}}}, "changes": {"from": "AlN with Sc on 25% of the cation sites, stress-free", "the wurtzite phase's static permittivity along c": {"r²SCAN+rVV10": -1.01, "r²SCAN": -0.99, "PBEsol": -0.99, "LDA": -1.01, "HSE06": -1.0, "methods_agree_on_the_sign": "yes"}, "the wurtzite phase's e33, in C/m²": {"r²SCAN+rVV10": -0.38, "r²SCAN": -0.37, "PBEsol": -0.38, "LDA": -0.42, "HSE06": -0.38, "methods_agree_on_the_sign": "yes"}, "the wurtzite phase's d33 with its plane clamped, in pm/V": {"r²SCAN+rVV10": -2.18, "r²SCAN": -2.04, "PBEsol": -2.51, "LDA": -2.67, "HSE06": -2.17, "methods_agree_on_the_sign": "yes"}, "the wurtzite phase's thickness coupling kt², in %": {"r²SCAN+rVV10": -4.4, "r²SCAN": -4.1, "PBEsol": -4.8, "LDA": -5.3, "HSE06": -4.5, "methods_agree_on_the_sign": "yes"}, "the wurtzite phase's C33, in GPa": {"r²SCAN+rVV10": 23, "r²SCAN": 21, "PBEsol": 22, "LDA": 24, "HSE06": 22, "methods_agree_on_the_sign": "yes"}}, "r²SCAN+rVV10_structure_of_the_wurtzite_phase": {"cell_A": [[9.638, 0.0, 0.0], [0.0, 11.129, 0.0], [0.0, 0.0, 10.092]], "fractional_positions": {"Al": "0.9976 0.0074 0.9994; 0.1603 0.2472 0.9997; 0.9979 0.1667 0.2501; 0.1598 0.4131 0.2562; 0.9936 0.0052 0.5015; 0.1578 0.2504 0.5002; 0.9986 0.1674 0.7505; 0.1637 0.4122 0.7471; 0.9958 0.6631 0.2599; 0.1609 0.9214 0.2541; 0.9911 0.4943 0.5020; 0.9988 0.6646 0.7442; 0.1629 0.9215 0.7504; 0.3330 0.1747 0.2550; 0.5072 0.4145 0.2556; 0.5068 0.2522 0.5017; 0.3299 0.1707 0.7473; 0.5036 0.4184 0.7474; 0.3334 0.6662 0.2562; 0.5049 0.9196 0.2575; 0.3320 0.6659 0.7508; 0.5013 0.9186 0.7482; 0.8349 0.2496 0.9996; 0.6687 0.1670 0.2577; 0.8324 0.4142 0.2541; 0.6735 0.0031 0.5024; 0.8347 0.2494 0.5001; 0.6711 0.1680 0.7441; 0.8301 0.4127 0.7483; 0.6704 0.4952 0.9993; 0.6717 0.6628 0.2553; 0.8348 0.9169 0.2583; 0.6755 0.4953 0.5007; 0.8331 0.7477 0.5016; 0.6697 0.6616 0.7488; 0.8369 0.9183 0.7444", "Sc": "0.9948 0.4930 0.9955; 0.1615 0.7547 0.9984; 0.1595 0.7528 0.4948; 0.3303 0.0060 0.9990; 0.5047 0.2522 0.9933; 0.3326 0.0100 0.4918; 0.3313 0.4939 0.9990; 0.5044 0.7464 0.9962; 0.3327 0.4901 0.4914; 0.5087 0.7495 0.4971; 0.6754 0.0039 0.9973; 0.8358 0.7508 0.9964", "N": "0.9966 0.0017 0.1906; 0.1642 0.2493 0.1911; 0.9958 0.1664 0.4395; 0.1459 0.4090 0.4422; 0.9995 0.0037 0.6891; 0.1628 0.2481 0.6882; 0.9973 0.1691 0.9419; 0.1626 0.4014 0.9328; 0.9976 0.4992 0.2031; 0.1637 0.7506 0.2125; 0.9861 0.6561 0.4469; 0.1505 0.9291 0.4383; 0.9970 0.4969 0.6936; 0.1660 0.7527 0.7038; 0.9999 0.6621 0.9286; 0.1532 0.9288 0.9368; 0.3337 0.0034 0.2136; 0.5031 0.2493 0.2020; 0.3326 0.1907 0.4423; 0.5205 0.4108 0.4416; 0.3329 0.0022 0.7023; 0.5011 0.2505 0.6936; 0.3213 0.1774 0.9338; 0.5118 0.4239 0.9334; 0.3330 0.4958 0.2141; 0.5029 0.7499 0.2103; 0.3336 0.6655 0.4408; 0.5144 0.9263 0.4430; 0.3318 0.4980 0.7021; 0.5019 0.7487 0.7067; 0.3299 0.6655 0.9376; 0.5028 0.9196 0.9345; 0.6705 0.0014 0.2057; 0.8326 0.2497 0.1919; 0.6705 0.1668 0.4471; 0.8327 0.4105 0.4425; 0.6688 0.0008 0.6926; 0.8358 0.2495 0.6882; 0.6812 0.1728 0.9294; 0.8207 0.4062 0.9358; 0.6690 0.4987 0.1908; 0.8346 0.7510 0.2052; 0.6820 0.6554 0.4416; 0.8346 0.9155 0.4479; 0.6690 0.4983 0.6884; 0.8325 0.7503 0.6923; 0.6729 0.6513 0.9346; 0.8481 0.9230 0.9300"}}, "run_times": ["one phase's search with PET-MAD, and its r²SCAN+rVV10 relaxations in our DFT code, 2 runs (96 atoms): 137 to 191 s each on 8 vCPUs (AMD EPYC).", "r²SCAN+rVV10 relaxations and responses to fields and strains, for 1 phase, in our DFT code (96 atoms): 754 s on 16 vCPUs (AMD EPYC).", "the phases relaxed again in r²SCAN, in our DFT code, with steps from PET-MAD (96 atoms): 50 s on 8 vCPUs (AMD EPYC).", "r²SCAN relaxations and responses to fields and strains, for 1 phase, in our DFT code (96 atoms): 487 s on 16 vCPUs (AMD EPYC).", "the phases relaxed again in PBEsol, in our DFT code, with steps from PET-MAD (96 atoms): 31 s on 8 vCPUs (AMD EPYC).", "PBEsol relaxations and responses to fields and strains, for 1 phase, in our DFT code (96 atoms): 360 s on 16 vCPUs (AMD EPYC).", "the phases relaxed again in LDA, in our DFT code, with steps from PET-MAD (96 atoms): 35 s on 8 vCPUs (AMD EPYC).", "LDA relaxations and responses to fields and strains, for 1 phase, in our DFT code (96 atoms): 275 s on 16 vCPUs (AMD EPYC).", "HSE06 relaxations and responses to fields and strains, for 1 phase, in our DFT code (96 atoms): 121 s on one H200."]}